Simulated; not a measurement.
{"property": "binding energies and charge levels of a defect pair", "host": "wurtzite ZnO", "formula": "ZnO", "space_group": "P6_3mc", "defect": "S on a site of O next to S on a site of O", "symbol": "S_O–S_O", "method": "The defects' values and the gaps are calculated by DFT, and not measured. The main ones are the hybrid HSE06's, with PBE0's and r²SCAN's beside them where those were obtained. The program is the DFT code (and for some runs version 0.2.0), a plane-wave PAW code, at 420 eV, with one mean-value k-point in each supercell. In every functional the cell is held at r²SCAN's lattice, and the host's sites and the distances between them are r²SCAN's. At each charge r²SCAN relaxed many starts in the small cell (sites, bonds made or broken, spins and random moves), and the best of those in the main cell. HSE06 then relaxed the best few at the charges that might be stable, with further starts where a carrier might settle on one atom. PBE0, whose gap is wider, relaxed HSE06's lowest states again. Charged cells have Kumagai and Oba's correction (Phys. Rev. B 89, 195205), by our own code, with the static permittivity. Band edges are the perfect crystal's in the same functional, a hybrid's from a coarse mesh plus r²SCAN's change to a fine one, and they aren't shifted to the measured gap. As a check of the size, r²SCAN's lowest structures were relaxed again in the large cell. There is no spin–orbit coupling, dispersion term or vibrational energy. Each run's spin is collinear and fixed. Open shells with no net spin were tried only on dangling bonds in a covalent crystal, or where some moments had turned over by themselves. Holes on separate anions were mostly tried only with parallel spins, so their net spin is undecided.", "known_error": "Against 60 measured levels of pairs, most of them in Si and none a deep one in an oxide, this method's HSE06 missed by 0.09 eV on average and by at most 0.42, so close levels or spins may be in the wrong order, and 14 of the 60 came out metastable or at or beyond a band's edge. Against 18 measured binding energies HSE06 missed by 0.21 eV on average and by at most 0.74, nearly always binding too strongly. Other functionals' values weren't checked against measurements. Levels in wide-gap oxides and nitrides are probably less sure, since they move with the share of exact exchange. The large cell moved about 95% of r²SCAN's levels and bindings by 0.09 eV or less, though it tends to move a layered host's further. Searching 61 defects again, with three times the random moves, found a lower state in HSE06 for 5 of them, by 0.2 to 0.5 eV, and at 7 of 183 stable charges.", "definitions": "The two parts are nearest neighbours of their kinds of site, and an interstitial lies beside its partner or on an atom beside it. A binding energy is the separate parts' energy less the pair's, so it's positive where they attract. At a fixed charge the parts share it in the cheapest way that their counted states allow, which may leave a hole (h⁺) or an electron (e⁻) to the crystal. At a given Fermi level each has its own stable charge, and electrons come and go at that level. A neutral defect is the lowest of its neutral state and its charged ones with their carriers given to the crystal, at the band's edge or self-trapped. Each charge has the lowest sites, shape and spin that were found for it, so a level may join states on unlike sites. Levels are thermodynamic. Stable charges, structures and unlabelled values are HSE06's. A level at or just beyond an edge is of a localised state, and may lie inside the real gap, above all where HSE06's is too narrow. Another functional's values are for the same charges, from its own valence band, and may lie outside its own gap. They're left out where no such state was obtained in it, or its lowest isn't counted. A state isn't counted if a carrier has over 30% of its weight spread on the far half of the atoms, so shallow, hydrogen-like levels are missing, and such a donor or acceptor shows as charged across the gap. Nor is one in which the host breaks down at an extreme charge, by joining its anions with more holes than the parts bring or by further atoms leaving their sites, though most that have a milder charge's shape do count, as do most pairs with v_O at +2. Such states weren't searched in full. A state's energy is its cell's less the perfect cell's, with its electrons exchanged at the valence band's top and no reservoir for its atoms. Its nearest atoms are in Å from its middle. An atom's moment is the spin in its share of the cell, which can be a neighbour's dangling bond's. A small v is a vacancy.", "notes_with_values_in_HSE06_unless_they_name_another_method": ["Some of these results are doubtful; see the notes after them."], "band_gap_eV": {"HSE06": 2.53, "PBE0": 3.21, "r2SCAN": 1.24}, "binding_energies": {"at_fixed_charge": [{"reaction": "S_O(0) + S_O(+2) → S_O–S_O(+2)", "binding_eV": {"HSE06": 0.9, "PBE0": 0.9}}, {"reaction": "S_O(0) + S_O(0) → S_O–S_O(0)", "binding_eV": {"HSE06": -0.07, "PBE0": -0.08, "r2SCAN": -0.08, "r2SCAN_in_the_large_cell": -0.06}}], "by_fermi_level_in_HSE06": [{"fermi_level": "the valence band's top", "reaction": "S_O(+2) + S_O(+2) + 2 e⁻ → S_O–S_O(+2)", "binding_eV": {"HSE06": 0.74}}, {"fermi_level": "mid-gap", "reaction": "S_O(0) + S_O(0) → S_O–S_O(0)", "binding_eV": {"HSE06": -0.07}}, {"fermi_level": "the conduction band's bottom", "reaction": "S_O(0) + S_O(0) → S_O–S_O(0)", "binding_eV": {"HSE06": -0.07}}], "between_neutral_defects_in_HSE06": {"binding_eV": {"HSE06": -0.07}, "with_their_carriers_in_the_crystal": []}, "further_apart_in_r2SCAN": {"charge": 0, "about": "Some pairings beyond nearest neighbours, on the nearest pair's kinds of site, each relaxed once at its spin, with no search. A negative energy means that it's bound more strongly.", "pairings": [{"sites_apart_Å": 4.56, "energy_above_the_nearest_pair_eV": {"r2SCAN": -0.1}}, {"sites_apart_Å": 4.56, "energy_above_the_nearest_pair_eV": {"r2SCAN": -0.09}}, {"sites_apart_Å": 4.56, "energy_above_the_nearest_pair_eV": {"r2SCAN": -0.08}}]}}, "stable_charges_in_HSE06": [2, 0], "charge_transition_levels": [{"transition": "(+2/0)", "above_valence_band_eV": {"HSE06": 0.57, "PBE0": 0.93, "r2SCAN": -0.35, "r2SCAN_in_the_large_cell": -0.35}, "below_conduction_band_in_HSE06_eV": 1.96}], "levels_of_metastable_charges_between": [{"transition": "(+2/+1)", "above_valence_band_eV": {"HSE06": 0.69, "r2SCAN": -0.61}, "below_conduction_band_in_HSE06_eV": 1.84}, {"transition": "(+1/0)", "above_valence_band_eV": {"HSE06": 0.45, "r2SCAN": -0.1}, "below_conduction_band_in_HSE06_eV": 2.08}], "parts_alone": {"S_O": {"stable_charges_in_HSE06": [2, 0], "charge_transition_levels": [{"transition": "(+2/0)", "above_valence_band_eV": {"HSE06": 0.08, "PBE0": 0.45}, "below_conduction_band_in_HSE06_eV": 2.45}], "levels_of_metastable_charges_between": [{"transition": "(+2/+1)", "above_valence_band_eV": {"HSE06": 0.19, "PBE0": 0.58}, "below_conduction_band_in_HSE06_eV": 2.34}]}}, "states": [{"method": "HSE06", "charge": 2, "stable_for_fermi_levels_eV": [0.0, 0.57], "net_spin_μB": 0, "structure": "One S lies 0.57 Å from a 4-fold site of O, with 1 S at 2.12 Å and 4 Zn at 2.34 to 2.79 Å. One S lies 0.56 Å from a 4-fold site of O, with 1 S at 2.12 Å and 4 Zn at 2.34 to 2.78 Å. Those two atoms are 2.12 Å apart. Of the host's other atoms, these have drawn together: Zn–Zn from 3.21 to 2.65 Å.", "energy_eV": {"HSE06": -672.544}, "of_which_Kumagai_Oba_correction_eV": 0.993, "nearest_atoms": ["S 1.06 0.00 0.00", "S -1.06 0.00 0.00", "Zn -1.58 2.14 0.82", "Zn 1.58 2.14 0.82", "Zn 1.58 -0.07 -2.31", "Zn -1.58 -0.07 -2.31", "Zn 0.00 -1.74 1.23"]}, {"method": "HSE06", "charge": 1, "stable_for_fermi_levels_eV": null, "net_spin_μB": 1, "structure": "One S lies on a 4-fold site of O, with 4 Zn at 2.27 to 2.34 Å. One S lies on a 4-fold site of O, with 4 Zn at 2.27 to 2.34 Å. Those two atoms are 3.00 Å apart. Its largest moments, in μB, are 0.35 on S and 0.35 on S.", "energy_eV": {"HSE06": -671.856}, "of_which_Kumagai_Oba_correction_eV": 0.323}, {"method": "HSE06", "charge": 0, "stable_for_fermi_levels_eV": [0.57, 2.53], "net_spin_μB": 0, "structure": "One S lies on a 4-fold site of O, with 4 Zn at 2.23 to 2.25 Å. One S lies on a 4-fold site of O, with 4 Zn at 2.23 to 2.25 Å. Those two atoms are 3.42 Å apart.", "energy_eV": {"HSE06": -671.407}, "of_which_Kumagai_Oba_correction_eV": 0, "nearest_atoms": ["S -0.85 1.48 0.01", "S 0.85 -1.48 -0.01", "Zn -2.68 2.51 0.77", "Zn 0.82 -3.58 0.76", "Zn -1.02 -0.59 0.84", "Zn 2.62 -0.33 0.74", "Zn 1.02 2.45 0.76", "Zn -0.81 1.40 -2.25", "Zn 0.80 -1.40 -2.26"], "next_state_found": {"method": "HSE06", "higher_by_eV": {"HSE06": 0.04}, "net_spin_μB": 0, "structure": "One S lies on a 4-fold site of O, with 4 Zn at 2.23 to 2.25 Å. One S lies on a 4-fold site of O, with 4 Zn at 2.23 to 2.25 Å. Those two atoms are 3.38 Å apart."}}], "search": {"charges_tried": [-2, -1, 0, 1, 2, 3, 4], "r2SCAN_relaxations_in_the_small_cell": 319, "r2SCAN_relaxations_in_the_main_cell": 23, "HSE06_relaxations": 16}, "host_crystal": {"lattice": "relaxed in r²SCAN", "primitive_cell_Å": ["3.2351 0.0000 0.0000", "-1.6176 2.8017 0.0000", "0.0000 0.0000 5.2112"], "atoms_Å": ["Zn 0.0000 1.8678 5.2096", "Zn 1.6176 0.9339 2.6040", "O 0.0000 1.8678 1.9767", "O 1.6176 0.9339 4.5823"], "static_permittivity_in_r2SCAN_xx_yy_zz": [8.8, 8.8, 9.7], "supercells": {"small": {"atoms": 72, "nearest_image_Å": 10}, "main": {"atoms": 140, "nearest_image_Å": 12.4, "matrix": [[2, 4, -1], [1, -3, -1], [-4, -3, -1]], "k_point": [0.23, -0.23, 0.25]}, "large": {"atoms": 280, "nearest_image_Å": 16}}}, "notes_on_the_results": {"notes_with_values_in_HSE06_unless_they_name_another_method": ["S_O(+2) has more of the host's atoms off their sites than at 0, so its further carriers may be held by the rearranged host as much as by the defect."]}, "run_times": ["search of many r²SCAN relaxations, four at a time, in the small cell, 8 runs (72 atoms): 309 to 1,354 s each on 16 vCPUs (AMD EPYC, Intel Xeon).", "r²SCAN relaxation, in the main cell, 28 runs: 40 to 300 s each on 8 vCPUs (AMD EPYC, Intel Xeon).", "HSE06 band edges, in the primitive cell (4 atoms): 8 s on 32 vCPUs (AMD EPYC).", "r²SCAN band edges, in the primitive cell, 2 runs (4 atoms): 5 to 10 s each on 32 vCPUs (AMD EPYC).", "HSE06 relaxation, in the main cell, 17 runs: 5 to 37 s each on one H100.", "r²SCAN relaxation, in the large cell: 57 s on 32 vCPUs (AMD EPYC).", "r²SCAN relaxation, in the large cell, 2 runs: 6 s each on one H100.", "PBE0 relaxation, in the main cell, 3 runs: 5 to 6 s each on one H100.", "PBE0 band edges, in the primitive cell (4 atoms): 7 s on 32 vCPUs (AMD EPYC)."]}